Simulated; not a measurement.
{"material": "amorphous SiO₂/largely crystalline HfO₂ with an oxide layer of 75% Zr and 25% La", "family": "dipole layers between amorphous silica and largely crystalline hafnia", "design": {"dopant": "La", "codopant": "Zr", "share": 75}, "added_cations_1e14_per_cm2": {"La": 1.81, "Zr": 5.44}, "method": "Learned potentials made this structure. NEP89 quenched the two films, and PET-MAD relaxed them, and then, with every mass set to 25 u, melted the middle of the stack at 5000 K, held it at 3200 K for 4.5 ps, cooled it to 1400 K in 9 ps and then to 100 K, and relaxed it. r²SCAN at 500 eV (PAW, Γ point, dipole correction) then relaxed it for up to 12 steps, towards 0.12 eV/Å. Atoms tagged 0 stayed where the potentials put them, and those tagged 2 moved as one body. The undoped stacks' and crystalline oxides' values were calculated beforehand in the DFT code, with the same PAW files. A threshold shift is the vacuum step of a blank, which is the same stack with a layer of HfO₂, less this stack's.", "check_against_measurements": "This method missed its check: for six elements, differences between mean shifts were 0.32 V off, where 0.25 was allowed and predicting no change gives 0.44. That supports a large change's direction, and not its size. The other quantities are unchecked. No measured shift was compared for Zr.", "limits": "There is no silicon channel, gate metal or fixed charge, and the layer was put at the interface by hand. The potentials have no explicit long-range electrostatics. PET-MAD's energies favour large dipoles more than r²SCAN's do, so it probably exaggerates differences between layers. The slab's free faces can set its gap. The melt's height is fixed by an assumed volume for each oxide, which the added thickness mostly repeats.", "note": "This is one small glass. Its step scatters from glass to glass by 0.6 to 1.2 V, depending on the layer, so only the mean of many is a prediction. A state's shares are as the DFT code divides it among the atoms, and another division would give other shares.", "zero_of_the_shifts": "The blank only adds HfO₂ to HfO₂, which should shift nothing, yet its vacuum step lies 0.26 ± 0.05 V from that of the stack with no layer, for an unknown cause. So the zero of these shifts is unsure by about that much, and those from the blank were mostly more negative than the measured ones. This layer's mean shift is negative from the blank and positive from the stack with no layer, so the calculation doesn't show which way it moves a threshold.", "threshold_shift_of_all_cells_V": {"mean": -0.254, "standard_error": 0.067, "cells": 128, "mean_from_the_stack_with_no_layer": 0.01}, "r2SCAN": {"vacuum_step_hafnia_less_silica_eV": -0.97, "slab_gap_eV": 3.694, "highest_filled_state_shares": {"Si": 0.0, "O": 0.95, "Hf": 0.05, "Zr": 0.0, "La": 0.0}, "lowest_empty_state_shares": {"Si": 0.01, "O": 0.32, "Hf": 0.04, "Zr": 0.52, "La": 0.11}, "threshold_shift_V": -0.538, "largest_force_left_eV_per_angstrom": 0.142, "dopants": {"La": {"effective_coordination_number": 6.56, "oxygen_bond_angstrom": 2.487, "share_of_its_oxygens_on_Si": 0.07, "share_of_its_oxygens_on_Hf": 0.93}, "Zr": {"effective_coordination_number": 5.09, "oxygen_bond_angstrom": 2.063, "share_of_its_oxygens_on_Si": 0.4, "share_of_its_oxygens_on_Hf": 0.6}}, "Si_O_Si_bridges": 42, "oxygens_on_one_Si": 12, "O_O_bonds": 0}, "structure_from_the_learned_potentials": {"cell_angstrom": [10.5, 10.5, 30.0], "elements": "Si O O O O O O Si O Si O O Si O Si Si O O O O O O O Si O Si Si Si O Si O O Si O Si O O O Si Si O O O O O O Si Si O O O O O O Si Si O O O O O Si Si O O O O Si O Si O Si O Hf Hf O Hf Hf Hf O O Hf Hf O O Hf Hf O Hf O O O O O O O Hf O Hf Hf O O O Hf O O O O O O Hf O O Hf O O O Hf O O O Hf O O O Hf O Hf O O O O O O O Hf Hf O Hf Hf O O O O O O O Zr O O O O Zr Zr La O O O O Zr Zr O Zr O O La O", "tags": "00010101010100010110011010101001110000010110100111100011001011001011111012222121222122121121212221111221221122111111122222211221112121211221211111111111111111111111111", "positions_angstrom": [[4.192, 7.309, 6.617], [10.113, 2.678, 7.293], [5.676, 0.878, 5.495], [6.471, 3.367, 14.322], [7.445, 2.252, 7.001], [9.02, 3.25, 15.309], [2.158, 2.069, 6.772], [5.503, 9.887, 11.394], [2.629, 6.923, 6.39], [0.056, 0.203, 11.445], [1.363, 6.406, 8.718], [4.062, 6.279, 10.096], [7.486, 5.762, 8.952], [6.693, 7.176, 8.838], [5.198, 10.013, 6.314], [8.062, 0.373, 10.105], [8.448, 8.192, 6.751], [7.679, 5.267, 10.482], [7.29, 7.019, 12.356], [10.499, 6.681, 6.35], [5.989, 3.708, 5.627], [2.875, 2.592, 11.332], [1.804, 7.402, 11.122], [3.377, 1.341, 7.567], [0.082, 9.168, 10.926], [1.363, 6.176, 7.09], [6.337, 7.884, 13.323], [5.959, 2.256, 6.378], [4.062, 10.42, 11.881], [1.162, 3.162, 7.453], [6.44, 9.789, 7.336], [9.736, 6.57, 11.488], [2.376, 6.269, 10.115], [6.255, 9.39, 12.757], [8.837, 1.728, 7.598], [5.156, 6.067, 6.258], [8.263, 9.516, 9.154], [6.666, 4.734, 7.998], [5.213, 7.354, 9.455], [7.89, 4.132, 14.499], [4.788, 8.552, 5.711], [6.26, 1.105, 15.6], [4.389, 5.875, 15.591], [4.737, 2.256, 7.478], [6.499, 0.418, 10.599], [1.644, 3.34, 9.009], [6.424, 5.077, 6.404], [5.407, 2.346, 15.008], [7.82, 9.409, 16.971], [1.714, 3.545, 13.431], [7.754, 5.342, 15.604], [8.926, 6.031, 8.268], [8.643, 1.626, 9.206], [3.774, 10.405, 6.984], [2.67, 4.001, 12.193], [8.313, 5.876, 11.871], [4.245, 7.67, 8.215], [7.83, 5.786, 5.903], [5.308, 8.571, 10.481], [1.404, 4.589, 6.767], [0.292, 8.091, 13.298], [0.334, 7.775, 11.712], [8.938, 6.659, 6.758], [8.978, 0.225, 6.986], [8.949, 0.472, 11.471], [2.813, 1.052, 9.065], [2.077, 4.953, 11.043], [2.021, 2.098, 10.01], [0.691, 1.3, 10.434], [3.928, 6.061, 14.023], [8.37, 4.728, 13.044], [8.029, 9.513, 7.543], [8.492, 4.746, 18.261], [9.586, 1.526, 24.078], [4.338, 9.36, 22.977], [0.839, 7.921, 24.502], [6.087, 1.525, 24.079], [0.994, 2.86, 18.724], [9.586, 6.776, 24.077], [2.148, 7.395, 17.055], [2.588, 8.243, 22.685], [7.836, 9.363, 22.98], [2.587, 6.773, 24.074], [4.091, 0.85, 17.341], [0.833, 5.48, 24.444], [0.837, 4.109, 22.976], [8.005, 8.589, 19.073], [7.832, 5.482, 24.45], [2.604, 0.11, 20.402], [0.808, 9.606, 20.87], [7.838, 2.675, 24.504], [2.652, 9.32, 14.717], [6.087, 2.995, 22.689], [3.827, 6.422, 19.064], [7.838, 7.924, 24.505], [4.336, 7.921, 24.503], [7.835, 4.112, 22.978], [2.369, 6.436, 14.179], [5.923, 10.296, 17.095], [6.012, 0.36, 20.396], [7.835, 1.583, 20.585], [2.587, 2.993, 22.683], [4.335, 2.672, 24.503], [0.783, 8.222, 18.51], [7.832, 0.233, 24.453], [9.575, 0.274, 22.493], [6.963, 7.97, 14.799], [7.913, 9.628, 20.826], [0.839, 2.671, 24.502], [2.582, 0.269, 22.492], [2.541, 5.296, 20.263], [9.389, 7.389, 18.013], [4.866, 7.189, 13.349], [2.558, 10.204, 16.686], [4.227, 1.485, 20.027], [2.842, 3.685, 18.835], [2.029, 1.208, 15.236], [0.837, 9.359, 22.976], [9.585, 8.247, 22.689], [6.082, 0.272, 22.493], [0.833, 0.23, 24.446], [4.337, 4.11, 22.976], [2.583, 5.518, 22.491], [8.017, 4.3, 20.752], [0.935, 6.831, 19.946], [6.087, 6.773, 24.078], [6.081, 5.522, 22.491], [4.21, 7.053, 17.194], [1.017, 1.586, 20.325], [10.082, 6.502, 15.707], [4.337, 0.23, 24.448], [4.453, 8.96, 16.671], [6.088, 8.246, 22.689], [4.331, 9.616, 20.92], [9.574, 5.522, 22.492], [4.5, 2.618, 18.333], [9.701, 0.578, 20.455], [9.586, 2.997, 22.689], [2.587, 1.524, 24.076], [9.645, 5.567, 20.03], [4.336, 5.479, 24.447], [6.426, 7.075, 17.711], [9.708, 9.82, 18.846], [6.381, 1.428, 18.448], [4.239, 4.525, 20.931], [5.892, 3.96, 18.758], [0.347, 4.806, 18.444], [7.682, 3.053, 19.16], [4.466, 3.127, 16.177], [0.786, 4.267, 20.787], [1.051, 3.579, 16.442], [2.367, 9.503, 18.69], [1.142, 7.725, 15.03], [2.829, 0.332, 13.396], [9.725, 0.665, 16.649], [4.182, 1.901, 14.017], [3.921, 4.697, 13.065], [0.574, 9.311, 16.473], [1.321, 1.185, 17.645], [2.509, 3.102, 15.187], [7.907, 7.23, 16.337], [8.15, 6.968, 20.242], [9.822, 4.734, 16.637], [0.942, 0.371, 12.789], [9.48, 2.13, 18.541], [5.996, 5.903, 20.135], [6.118, 9.419, 18.997]]}, "structure_after_r2SCAN": {"cell_angstrom": [10.5, 10.5, 30.0], "elements": "Si O O O O O O Si O Si O O Si O Si Si O O O O O O O Si O Si Si Si O Si O O Si O Si O O O Si Si O O O O O O Si Si O O O O O O Si Si O O O O O Si Si O O O O Si O Si O Si O Hf Hf O Hf Hf Hf O O Hf Hf O O Hf Hf O Hf O O O O O O O Hf O Hf Hf O O O Hf O O O O O O Hf O O Hf O O O Hf O O O Hf O O O Hf O Hf O O O O O O O Hf Hf O Hf Hf O O O O O O O Zr O O O O Zr Zr La O O O O Zr Zr O Zr O O La O", "tags": "00010101010100010110011010101001110000010110100111100011001011001011111012222121222122121121212221111221221122111111122222211221112121211221211111111111111111111111111", "positions_angstrom": [[4.192, 7.309, 6.617], [10.113, 2.678, 7.293], [5.676, 0.878, 5.495], [6.646, 3.554, 13.961], [7.445, 2.252, 7.001], [9.176, 3.264, 15.09], [2.158, 2.069, 6.772], [5.518, 9.931, 11.296], [2.629, 6.923, 6.39], [0.05, 0.252, 11.431], [1.363, 6.406, 8.718], [4.102, 6.241, 10.069], [7.486, 5.762, 8.952], [6.693, 7.176, 8.838], [5.198, 10.013, 6.314], [8.064, 0.377, 10.088], [8.448, 8.192, 6.751], [7.745, 5.269, 10.454], [7.537, 7.11, 12.254], [10.499, 6.681, 6.35], [5.989, 3.708, 5.627], [2.877, 2.613, 11.293], [1.942, 7.512, 11.02], [3.377, 1.341, 7.567], [0.168, 9.257, 10.832], [1.363, 6.176, 7.09], [6.465, 7.911, 13.151], [5.959, 2.256, 6.378], [4.078, 10.506, 11.71], [1.162, 3.162, 7.453], [6.44, 9.789, 7.336], [9.908, 6.649, 11.301], [2.415, 6.295, 10.073], [6.298, 9.429, 12.631], [8.837, 1.728, 7.598], [5.156, 6.067, 6.258], [8.263, 9.516, 9.154], [6.666, 4.734, 7.998], [5.213, 7.354, 9.455], [8.111, 4.196, 14.247], [4.788, 8.552, 5.711], [6.543, 1.257, 15.118], [4.638, 5.938, 15.343], [4.737, 2.256, 7.478], [6.492, 0.473, 10.507], [1.644, 3.34, 9.009], [6.424, 5.077, 6.404], [5.621, 2.476, 14.627], [8.229, 9.507, 16.565], [1.792, 3.585, 13.403], [8.067, 5.464, 15.275], [8.926, 6.031, 8.268], [8.643, 1.626, 9.206], [3.774, 10.405, 6.984], [2.702, 4.037, 12.128], [8.514, 5.941, 11.732], [4.245, 7.67, 8.215], [7.83, 5.786, 5.903], [5.301, 8.597, 10.429], [1.404, 4.589, 6.767], [0.447, 8.18, 13.183], [0.465, 7.866, 11.605], [8.938, 6.659, 6.758], [8.978, 0.225, 6.986], [8.934, 0.454, 11.466], [2.813, 1.052, 9.065], [2.065, 5.008, 11.026], [2.013, 2.103, 9.99], [0.666, 1.36, 10.425], [4.086, 6.092, 13.818], [8.704, 4.761, 12.832], [8.029, 9.513, 7.543], [8.788, 5.073, 17.848], [9.948, 1.79, 23.634], [4.701, 9.623, 22.533], [1.202, 8.184, 24.057], [6.449, 1.788, 23.634], [1.355, 3.173, 18.566], [9.948, 7.039, 23.633], [2.653, 7.711, 16.652], [2.95, 8.506, 22.24], [8.198, 9.626, 22.536], [2.95, 7.036, 23.63], [4.541, 1.002, 16.972], [1.196, 5.743, 23.999], [1.2, 4.372, 22.531], [8.357, 8.852, 18.721], [8.194, 5.746, 24.006], [2.926, 0.494, 19.89], [1.174, 9.805, 20.318], [8.2, 2.938, 24.06], [2.923, 9.436, 14.429], [6.45, 3.258, 22.245], [4.218, 6.709, 18.714], [8.201, 8.187, 24.06], [4.699, 8.184, 24.059], [8.198, 4.376, 22.534], [2.541, 6.51, 13.991], [6.37, 10.505, 16.664], [6.322, 0.618, 19.97], [8.128, 1.914, 20.203], [2.95, 3.256, 22.239], [4.697, 2.935, 24.058], [1.103, 8.67, 18.482], [8.195, 0.496, 24.009], [9.938, 0.536, 22.049], [7.019, 8.0, 14.649], [8.254, 9.948, 20.416], [1.202, 2.934, 24.058], [2.945, 0.532, 22.048], [2.935, 5.598, 19.857], [9.864, 7.598, 17.961], [5.036, 7.142, 13.051], [3.067, 10.218, 16.493], [4.596, 1.809, 19.646], [3.2, 4.014, 18.358], [2.199, 1.261, 15.156], [1.2, 9.622, 22.532], [9.948, 8.51, 22.245], [6.445, 0.535, 22.048], [1.196, 0.493, 24.001], [4.699, 4.373, 22.532], [2.946, 5.782, 22.047], [8.39, 4.583, 20.3], [1.334, 7.074, 19.673], [6.45, 7.036, 23.633], [6.444, 5.785, 22.047], [4.617, 7.254, 16.844], [1.249, 1.887, 20.172], [10.336, 6.704, 15.557], [4.7, 0.493, 24.004], [4.917, 9.143, 16.262], [6.45, 8.509, 22.245], [4.672, 9.951, 20.485], [9.937, 5.786, 22.048], [4.833, 2.849, 17.942], [9.945, 0.94, 20.055], [9.949, 3.26, 22.245], [2.95, 1.786, 23.631], [9.983, 5.955, 19.566], [4.699, 5.742, 24.003], [6.809, 7.261, 17.438], [9.989, 10.171, 18.467], [6.776, 1.668, 18.006], [4.599, 4.74, 20.497], [6.237, 4.184, 18.308], [0.695, 5.092, 18.009], [8.021, 3.315, 18.736], [4.747, 3.277, 15.824], [1.186, 4.512, 20.322], [1.157, 3.417, 16.253], [2.949, 9.544, 18.427], [1.434, 7.892, 14.9], [2.877, 0.468, 13.204], [10.365, 1.045, 16.237], [4.294, 1.996, 13.781], [4.005, 4.681, 12.936], [0.992, 9.551, 16.356], [2.099, 1.357, 17.84], [2.751, 3.156, 15.075], [8.23, 7.379, 16.042], [8.431, 7.27, 19.955], [10.088, 4.849, 16.315], [0.897, 0.46, 12.792], [9.882, 2.412, 18.206], [6.371, 6.127, 19.728], [6.48, 9.671, 18.582]]}, "run_times": ["melt and quench of 2 cells with the learned potential PET-MAD, 64 runs (167 atoms): 2,457 to 5,868 s each on 4 vCPUs (AMD EPYC, Intel Xeon).", "r²SCAN relaxation, 128 runs (167 atoms): 83 to 925 s each on 16 vCPUs (AMD EPYC, Intel Xeon).", "HSE06 single point, 4 runs (167 atoms): 431 to 597 s each on 16 vCPUs (AMD EPYC)."]}